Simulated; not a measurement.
{"formula": "Ni2ZrTe3", "space_group": "C2/m", "property": "relaxed structure and formation energy", "method": {"name": "r²SCAN", "program": "dft", "known_error": "On magnetic metals in our tests, it missed measured formation enthalpies by 0.08 eV per atom and volumes by 2% on average. Its competing phases and elements may have used any of our builds. Put on one zero, their energies agreed within 0.13 meV per atom in nine of ten, but about one magnetic run in fifty ended in another state."}, "notes": ["A learned potential took the relaxation's first steps, and DFT finished it. No distortion of lower symmetry was looked for, except any that an order of spins or orbitals brings, so the crystal may be unstable against one.", "The values with spin–orbit coupling rest on a further run, with no atom moved and the spins started along c. All the others leave it out.", "The hull is built from a list of measured and predicted phases of these elements, in the same method. Most of those were relaxed by a learned potential and then loosely by DFT, which in a few left the potential's cell as it was.", "In our tests the cohesive energies of 22 transition metals missed by 0.4 eV per atom on average, and a compound carries its elements' errors in proportion.", "The states at the Fermi level are averaged over about 0.1 eV.", "A label such as Ni1 counts that element's sites, in the structure's order."], "caution": "Some of these results are doubtful; see the notes after them.", "structure": {"cell": {"a": 20.274, "b": 3.922, "c": 7.374, "beta": 100.88}, "sites": [["Ni", "4i", 0.0498, 0, 0.1375], ["Ni", "4i", 0.2806, 0, 0.5893], ["Zr", "4i", 0.351, 0, 0.9582], ["Te", "4i", 0.072, 0, 0.8119], ["Te", "4i", 0.2545, 0, 0.2327], ["Te", "4i", 0.4092, 0, 0.6445]], "relaxed_in": "r²SCAN", "before_relaxation": {"source": "a calculated one from the Alexandria database", "space_group": "C2/m", "cell": {"a": 20.129, "b": 3.889, "c": 7.436, "beta": 99.76}, "sites": [["Ni", "4i", 0.051, 0, 0.1394], ["Ni", "4i", 0.2831, 0, 0.5897], ["Zr", "4i", 0.3493, 0, 0.9562], ["Te", "4i", 0.0731, 0, 0.8125], ["Te", "4i", 0.2564, 0, 0.2379], ["Te", "4i", 0.4118, 0, 0.6428]]}}, "values": {"formation_energy_eV_per_atom": -0.555, "energy_above_hull_meV_per_atom": 56, "cohesive_energy_eV_per_atom": 4.19, "band_gap_eV": 0.0, "states_at_fermi_level_per_eV_per_atom": 0.53, "unenhanced_sommerfeld_coefficient_mJ_per_K2_per_mol_of_atoms": 1.24, "density_g_per_cm3": 6.82, "volume_Å3_per_atom": 23.99, "magnetic_order": "antiferromagnetic", "kind_of_order_is_decided_in_this_method": true, "net_moment_μB_per_formula_unit": 0.0, "formation_energy_with_spin_orbit_eV_per_atom": -0.548, "band_gap_with_spin_orbit_eV": 0.0, "states_at_fermi_level_with_spin_orbit_per_eV_per_atom": 0.52, "dimensions_of_bonding": 3, "is_polar": false, "nearest_neighbours_Å": {"Ni–Te": 2.53, "Zr–Te": 2.79}, "neighbours": {"Ni1": "4 Te (1 at 2.53 and 3 at 2.57 Å), 1 Ni at 2.58 Å and 2 Zr at 2.99 Å [NiTe₄ tetrahedron, angles 97 to 120°]", "Ni2": "4 Te (2 at 2.54, 1 at 2.56 and 1 at 2.58 Å), 2 Ni at 2.55 Å and 1 Zr at 2.82 Å [NiTe₄ tetrahedron, angles 100 to 120°]", "Zr": "6 Te at 2.79 to 3.07 Å and 3 Ni (1 at 2.82 and 2 at 2.99 Å) [ZrTe₆ octahedron, uneven bonds, angles 80 to 103°]", "Te1": "2 Ni at 2.53 and 2.57 Å (61° apart) and 2 Zr at 2.86 Å", "Te2": "3 Ni (2 at 2.54 and 1 at 2.58 Å) and 3 Zr (2 at 3.04 and 1 at 3.07 Å)", "Te3": "3 Ni (1 at 2.56 and 2 at 2.57 Å) and 1 Zr at 2.79 Å"}, "shortest_distances_of_other_pairs_Å": {"Zr–Zr": 3.92}, "lowest_mixture_of_other_formulas": [{"formula": "Ni5Zr3Te6", "space_group": "Cm", "share_of_atoms": 0.583, "formation_energy_eV_per_atom": -0.709, "structure_is_from": "our own calculations"}, {"formula": "Ni3Te4", "space_group": "Fd-3m", "share_of_atoms": 0.292, "formation_energy_eV_per_atom": -0.221, "structure_is_by_analogy": true}, {"formula": "ZrTe2", "space_group": "P-3m1", "share_of_atoms": 0.125, "formation_energy_eV_per_atom": -1.065, "structure_is_from": "the Materials Project"}], "energy_above_that_mixture_meV_per_atom": 56}, "notes_on_the_results": {"notes": ["Through its 4 Te, Ni1 shares edges with 1 Ni and 2 Zr, and corners with 4 Ni (Ni–Te–Ni 99 to 107°) and 2 Zr. Through its 4 Te, Ni2 shares a face with 1 Zr, edges with 2 Ni, and corners with 4 Ni (Ni–Te–Ni 101 to 107°) and 7 Zr. Through its 6 Te, Zr shares a face with 1 Ni, edges with 2 Ni and 4 Zr, and corners with 9 Ni.", "The formation energy is relative to ferromagnetic fcc Ni, ω-Zr (lower in r²SCAN than its usual form) and trigonal Te.", "Another structure of this formula, one from OQMD in space group P2_1/m, lies 42 meV per atom below the crystal. That structure has a formation energy of −0.597 eV per atom and 25.1 Å³ per atom, and is listed with 12 atoms in its primitive cell. On its own mesh of k-points, that structure's gap is zero in r²SCAN (a full calculation may find another magnetic order, and a gap that differs by about 1 eV).", "DFT often gives a metal weak moments that the real one lacks, so this one's may not be real.", "In its magnetic order, a distortion strains the crystal by up to 0.4% and shifts atoms by up to 0.04 Å, which is averaged out in the structure that is given."]}, "run_times": {"relaxation_and_ground_state": ["The learned potential PET-OMat, first guess at the structure, which DFT may not use (12 atoms): 6 s on 4 vCPUs (AMD EPYC).", "r²SCAN single point, 3 runs (12 atoms): from 26 s to 38 s (both of those: 36 k-points, spin-polarised) on 4 vCPUs (Intel Xeon), summing to 91 s.", "r²SCAN single point, 31 runs (spin-polarised): from 10 s (12 atoms, 135 k-points, light settings) to 3.0 min (24 atoms, 200 k-points) on 16 vCPUs, summing to 29 min.", "r²SCAN relaxation, 5 runs (spin-polarised): from 60 s (12 atoms, 150 k-points, 6 steps) to 2.7 min (24 atoms, 75 k-points, 7 steps) on 16 vCPUs (Intel Xeon), summing to 9.1 min.", "r²SCAN single point, 4 runs (spin-polarised, light settings): from 81 s (24 atoms, 75 k-points) to 11 min (24 atoms, 72 k-points) on 16 vCPUs (Intel Xeon), summing to 17 min.", "r²SCAN single point (24 atoms, 72 k-points, spin-polarised, light settings): 3.4 min on 32 vCPUs (Intel Xeon).", "r²SCAN single point with band energies (24 atoms, 200 k-points, bands at 234 k-points, spin-polarised): 6.0 min on 16 vCPUs (Intel Xeon).", "r²SCAN single point with density of states (24 atoms, 40 k-points, 320-point k-mesh for the density of states, spin-polarised): 1.8 min on 16 vCPUs (Intel Xeon).", "r²SCAN+SOC single point with density of states (24 atoms, 40 k-points, 320-point k-mesh for the density of states): 7.0 min on 16 vCPUs (Intel Xeon).", "Together these used 21 vCPU-hours."]}}